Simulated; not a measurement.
{"formula": "Cs2AgNdI6", "space_group": "P-3m1", "property": "relaxed structure and formation energy", "method": {"name": "r²SCAN+rVV10", "program": "our DFT code"}, "notes": ["A learned potential took the relaxation's first steps, and DFT finished it. No distortion of lower symmetry was looked for, except any that an order of spins or orbitals brings, so the crystal may be unstable against one.", "The values with spin–orbit coupling rest on a further run, with no atom moved. All the others leave it out. In our tests on six compounds, our DFT code and VASP differed by 0.01 eV per atom on average in the coupling's effect on the formation energy.", "The hull is built from a list of measured and predicted phases of these elements, in the same method. Most of those were relaxed by a learned potential and then loosely by DFT, which in a few left the potential's cell as it was.", "The formation energy is relative to bcc Cs, fcc Ag, double hcp Nd and solid I₂.", "Nd is calculated as trivalent, with its 4f electrons held in the core, so their moment and levels are left out. Its PAW file is pslibrary's, regenerated with an added f projector that was set by agreement with VASP.", "Holding 4f in the core leaves false steps in formation energy from one lanthanide to the next. The energy above the hull mostly cancels these steps. A frozen 4f shell overstates the lanthanides' contraction. In our r²SCAN tests against measured cells, insulators' volumes were typically 2% too large with Pr or Nd and 1 to 2% too small with Dy to Tm, against 0.5% too large with Y, La or Lu.", "r²SCAN+rVV10 puts Cu's and Ag's filled d levels too high, so such a compound's gap is typically 1 to 2 eV too narrow, and can close.", "With spin–orbit coupling a gap in r²SCAN+rVV10 is usually too narrow, so it needn't be nearer the real one than the gap without.", "Its values with spin–orbit coupling are our DFT code's without it, plus the changes that VASP finds in r²SCAN, since our DFT code can't add it with our PAW files that hold 4f electrons in the core."], "values": {"formation_energy_eV_per_atom": -1.458, "energy_above_hull_meV_per_atom": 5, "band_gap_eV": 2.67, "gap_is_direct": false, "least_direct_gap_eV": 2.73, "density_g_per_cm3": 4.95, "volume_Å3_per_atom": 42.94, "magnetic_order_without_4f_moments": "none", "formation_energy_with_spin_orbit_eV_per_atom": -1.44, "band_gap_with_spin_orbit_eV": 2.54, "least_direct_gap_with_spin_orbit_eV": 2.59, "dimensions_of_bonding": 3, "is_polar": false, "nearest_neighbours_Å": {"Ag–I": 3.05, "Nd–I": 3.1, "Cs–I": 4.2}, "neighbours": {"Cs": "12 I (9 at 4.20 and 3 at 4.23 Å) [CsI₁₂ anticuboctahedron]", "Ag": "6 I at 3.05 Å and 2 Nd at 3.51 Å [AgI₆ octahedron]", "Nd": "6 I at 3.10 Å and 2 Ag at 3.51 Å [NdI₆ octahedron]", "I": "1 Ag at 3.05 Å, 1 Nd at 3.10 Å and 4 Cs (3 at 4.20 and 1 at 4.23 Å)"}, "lowest_mixture_of_other_formulas": [{"formula": "Cs2NdI5", "space_group": "Pnma", "share_of_atoms": 0.8, "formation_energy_eV_per_atom": -1.761, "structure_is_from": "Alexandria"}, {"formula": "AgI", "space_group": "P6_3mc", "share_of_atoms": 0.2, "formation_energy_eV_per_atom": -0.269, "structure_is_from": "the Materials Project"}], "energy_above_that_mixture_meV_per_atom": 5}, "structure": {"cell": {"a": 8.401, "c": 7.026}, "sites": [["Cs", "2d", "1/3", "2/3", 0.253], ["Ag", "1a", 0, 0, 0], ["Nd", "1b", 0, 0, 0.5], ["I", "6i", 0.1733, 0.8267, 0.7557]], "relaxed_in": "r²SCAN+rVV10", "before_relaxation": {"source": "a calculated one from the Alexandria database", "space_group": "P-3m1", "cell": {"a": 8.622, "c": 7.241}, "sites": [["Cs", "2d", "1/3", "2/3", 0.2544], ["Ag", "1a", 0, 0, 0], ["Nd", "1b", 0, 0, 0.5], ["I", "6i", 0.1694, 0.8306, 0.7525]]}}, "notes_on_the_results": {"notes": ["Through its 6 I, Ag shares faces with 2 Nd. Through its 6 I, Nd shares faces with 2 Ag. That count leaves out Cs.", "Another structure of this formula, one from the Materials Project in space group Fm-3m, lies 27 meV per atom above the crystal.", "No moments survive from a start with parallel spins.", "The band gap is indirect, from a point near k = (0.33, 0, 0.39) to a point near k = (0, 0, 0.17). The least direct gap lies at a point near k = (0.02, 0, 0.3). Here k is in the reciprocal axes of the conventional cell.", "In VASP's r²SCAN, the gap with spin–orbit coupling is 2.56 eV, against 2.69 eV without it. Its band edges weren't searched for again with spin–orbit coupling, so its gap with that may be too wide."], "on_the_method": {"known_error": "On compounds with a large volume per atom in our tests, it missed measured formation enthalpies by 0.06 eV per atom and volumes by 1.7% on average. Its competing phases and elements may have used any of our builds. Put on one zero, their energies agreed within 0.13 meV per atom in nine of ten, but about one magnetic run in fifty ended in another state."}}, "run_times": {"relaxation_and_ground_state": ["The learned potential PET-OMat, first guess at the structure, which DFT may not use (10 atoms): 10 s on 4 vCPUs (AMD EPYC).", "Our DFT code, r²SCAN+rVV10 single point (10 atoms, 36 k-points, spin-polarised): 27 s on 4 vCPUs (Intel Xeon).", "Our DFT code, r²SCAN+rVV10 relaxation (10 atoms, 36 k-points, 6 steps): 35 s on 4 vCPUs (Intel Xeon).", "Our DFT code, r²SCAN+rVV10 relaxation (10 atoms, 150 k-points, 2 steps): 5 s on 16 vCPUs (AMD EPYC).", "Our DFT code, r²SCAN+rVV10 single point with band energies, 2 runs (10 atoms, 36 k-points): 8 s (bands at 33 k-points) and 17 s (bands at 52 k-points) on 16 vCPUs (Intel Xeon).", "Our DFT code, r²SCAN+rVV10 single point with band energies (10 atoms, 36 k-points, bands at 9 k-points): 23 s on 4 vCPUs (Intel Xeon)."]}}